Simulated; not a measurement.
{"series": "S on the O site of amorphous HfO₂ in a stack of amorphous HfO₂ on monolayer WS₂, by its depth at interface 1, monolayer WS₂ under amorphous HfO₂", "what_changes": "its depth, and with it the local bonds and strain, and the potential of any built-in field, which in a glass is an accident of this small cell", "about": "These values are gathered from the members' own records, and the series may have further members that aren't given here. A pair of members is compared in the methods that have both. The methods disagree on it if two put it in opposite orders, each by more than any stated margin, and it's otherwise too close to tell if one is within that margin. Signs are counted likewise. A percentage is null where the mean size is within the margin. Agreement between methods doesn't show that they're right.", "quantities": [{"quantity": "the level +6/+2, in eV over the valence edge of monolayer WS₂", "methods_and_checks": ["Plane-wave PAW DFT, with waves that fade out about a cutoff of 510 eV and end at 561, the one k-point (¼, ¼, ¼) and 0.01 eV of Gaussian smearing. The meta-GGA r²SCAN and the screened hybrid HSE06 each relaxed all the atoms, at a fixed lattice. In this stack r²SCAN has rVV10 and HSE06 has D3(BJ), and the others have no dispersion. In the model that corrects for periodic images, the sheet has its bulk crystal's permittivities over one layer's spacing, and a further 0.6 Å of vacuum, with smoothed edges, parts it from the insulator on each side. That width was fitted to the far atoms' potentials in 58 charged states of such stacks with glasses, and in five with h-BN. Each cell is a periodic stack of 200 to 350 atoms or so, and a charge's images are corrected for in a model of layered dielectrics. Each charge has the lowest form that a search found near that site with the charge kept at the defect. Where a level lies outside the stack's gap, one of its charges is only metastable, and may lie several eV over a form that gives its carrier to the bands. A layer's band edges are calculated apart, in the same functional on a k-mesh, and lined up by the potential at its inner atoms. They are the bulk material's, and lack a thin layer's confinement, though a monolayer's are those of the lone sheet. A crystal's have r²SCAN's shift from spin–orbit coupling, which nothing else has, and a glass's lie in the tails of its bands. Against 10 measured levels of dangling bonds at Si and SiC under SiO₂, HSE06 was 0.58 eV off on average (28% of the gap). That failed our check, as it did no better between like cases than predicting no change. On Si its +1/0 levels were on average 0.31 eV too low (28%), and its 0/−1 levels 0.13 eV too high (12%). On SiC those of a C adatom over a second-layer C, which may not be the measured centre, were 2.01 eV too high (62%). Against 46 measured levels of main-group defects in bulk crystals, placed in the middle of such stacks' channels, HSE06 gave a value for 43, and was 0.13 eV off on average (7% of the gap). That missed our marks, but beat predicting no change between like cases. Against 24 measured levels of transition metals placed likewise, HSE06 was 0.18 eV off on average (13% of the gap). That passed our check. Against 9 measured levels in insulators, which are less surely assigned, HSE06 gave a value for 7, and was 0.54 eV off on average (8% of the insulator's calculated gap), mostly too low. That missed our marks, but beat predicting no change between like cases. Against 36 measured valence offsets at insulators, HSE06 was 0.73 eV off on average (36% of their size), mostly too low. That missed our marks, but beat predicting no change between like cases. HSE06's isotropic hyperfine couplings were a median of 22% from 9 measured ones. That missed our marks, but beat predicting no change between like cases."], "members": [{"member": "0.7 Å into the amorphous HfO₂ from interface 1, monolayer WS₂ under amorphous HfO₂ (at O160, which was bonded to two Hf)", "note": "In r²SCAN charge +6 lies 0.21 eV lower, by its relaxation alone, once the defect has moved to a site nearby, which isn't counted here. In HSE06 these atoms have left their sites in the clean stack, by up to 2.3 Å: in charge +6, S199 and O95. The energies and levels of such a charge include that rearrangement. A cell of twice the area moves HSE06's energy of charge +6 by +0.55 eV, so the values aren't converged to better than that. In HSE06's charge +2 the atoms that have moved or rebonded reach nearly or right across the cell, so that form may need its own periodic images. ", "HSE06": 0.25, "TASK": -0.01, "r²SCAN": -0.12}, {"member": "1.3 Å into the amorphous HfO₂ from interface 1, monolayer WS₂ under amorphous HfO₂ (at O124, which was bonded to three Hf)", "note": "In HSE06 these atoms have left their sites in the clean stack, by up to 1.5 Å: in charge +6, +5 and +1, S199. The energies and levels of such a charge include that rearrangement. In charge +6 the atoms ended in different forms in HSE06 and r²SCAN, so part of their difference is one of structure. In HSE06's charge +2 the whole sheet has slid along the film, as only so small a cell allows. That is in its energy. A cell of twice the area moves HSE06's energy of charge +5 by -0.22 eV and +4 by -0.43 eV, so the values aren't converged to better than that. In a cell of twice the area, charge +4 relaxed to other bonds, which is part of its change there.", "r²SCAN": 0.07}]}, {"quantity": "the level +2/+1, in eV over the valence edge of monolayer WS₂", "methods_and_checks": ["Plane-wave PAW DFT, with waves that fade out about a cutoff of 510 eV and end at 561, the one k-point (¼, ¼, ¼) and 0.01 eV of Gaussian smearing. The meta-GGA r²SCAN and the screened hybrid HSE06 each relaxed all the atoms, at a fixed lattice. In this stack r²SCAN has rVV10 and HSE06 has D3(BJ), and the others have no dispersion. In the model that corrects for periodic images, the sheet has its bulk crystal's permittivities over one layer's spacing, and a further 0.6 Å of vacuum, with smoothed edges, parts it from the insulator on each side. That width was fitted to the far atoms' potentials in 58 charged states of such stacks with glasses, and in five with h-BN. Each cell is a periodic stack of 200 to 350 atoms or so, and a charge's images are corrected for in a model of layered dielectrics. Each charge has the lowest form that a search found near that site with the charge kept at the defect. Where a level lies outside the stack's gap, one of its charges is only metastable, and may lie several eV over a form that gives its carrier to the bands. A layer's band edges are calculated apart, in the same functional on a k-mesh, and lined up by the potential at its inner atoms. They are the bulk material's, and lack a thin layer's confinement, though a monolayer's are those of the lone sheet. A crystal's have r²SCAN's shift from spin–orbit coupling, which nothing else has, and a glass's lie in the tails of its bands. Against 10 measured levels of dangling bonds at Si and SiC under SiO₂, HSE06 was 0.58 eV off on average (28% of the gap). That failed our check, as it did no better between like cases than predicting no change. On Si its +1/0 levels were on average 0.31 eV too low (28%), and its 0/−1 levels 0.13 eV too high (12%). On SiC those of a C adatom over a second-layer C, which may not be the measured centre, were 2.01 eV too high (62%). Against 46 measured levels of main-group defects in bulk crystals, placed in the middle of such stacks' channels, HSE06 gave a value for 43, and was 0.13 eV off on average (7% of the gap). That missed our marks, but beat predicting no change between like cases. Against 24 measured levels of transition metals placed likewise, HSE06 was 0.18 eV off on average (13% of the gap). That passed our check. Against 9 measured levels in insulators, which are less surely assigned, HSE06 gave a value for 7, and was 0.54 eV off on average (8% of the insulator's calculated gap), mostly too low. That missed our marks, but beat predicting no change between like cases. Against 36 measured valence offsets at insulators, HSE06 was 0.73 eV off on average (36% of their size), mostly too low. That missed our marks, but beat predicting no change between like cases. HSE06's isotropic hyperfine couplings were a median of 22% from 9 measured ones. That missed our marks, but beat predicting no change between like cases."], "members": [{"member": "0.7 Å into the amorphous HfO₂ from interface 1, monolayer WS₂ under amorphous HfO₂ (at O160, which was bonded to two Hf)", "note": "In HSE06 these two charges are never the lowest together. In r²SCAN charge +6 lies 0.21 eV lower, by its relaxation alone, once the defect has moved to a site nearby, which isn't counted here. In HSE06 these atoms have left their sites in the clean stack, by up to 2.3 Å: in charge +6, S199 and O95. The energies and levels of such a charge include that rearrangement. A cell of twice the area moves HSE06's energy of charge +6 by +0.55 eV, so the values aren't converged to better than that. In HSE06's charge +2 the atoms that have moved or rebonded reach nearly or right across the cell, so that form may need its own periodic images. ", "HSE06": 1.18, "TASK": 1.18, "r²SCAN": 0.79}, {"member": "1.3 Å into the amorphous HfO₂ from interface 1, monolayer WS₂ under amorphous HfO₂ (at O124, which was bonded to three Hf)", "note": "In HSE06 these two charges are never the lowest together. In HSE06 these atoms have left their sites in the clean stack, by up to 1.5 Å: in charge +6, +5 and +1, S199. The energies and levels of such a charge include that rearrangement. In charge +6 the atoms ended in different forms in HSE06 and r²SCAN, so part of their difference is one of structure. In HSE06's charge +2 the whole sheet has slid along the film, as only so small a cell allows. That is in its energy. A cell of twice the area moves HSE06's energy of charge +5 by -0.22 eV and +4 by -0.43 eV, so the values aren't converged to better than that. In a cell of twice the area, charge +4 relaxed to other bonds, which is part of its change there.", "HSE06": 1.09, "TASK": 0.61, "r²SCAN": 0.69}, {"member": "3.0 Å into the amorphous HfO₂ from interface 1, monolayer WS₂ under amorphous HfO₂ (at O166, which was bonded to three Hf)", "note": "In HSE06 these two charges are never the lowest together. In HSE06 these atoms have left their sites in the clean stack, by up to 1.9 Å: in charge +6, +4, +3 and +2, S199 and Hf75; in charge +1, Hf75. The energies and levels of such a charge include that rearrangement. In HSE06's charge +3 and +2 the whole sheet has slid along the film, as only so small a cell allows. That is in its energy. In HSE06's charge +3 and +2 the atoms that have moved or rebonded reach nearly or right across the cell, so that form may need its own periodic images. ", "HSE06": 1.97, "TASK": 1.67, "r²SCAN": 1.35}, {"member": "6.0 Å into the amorphous HfO₂ from interface 1, monolayer WS₂ under amorphous HfO₂ (at O159, which was bonded to three Hf)", "note": "In HSE06 these two charges are never the lowest together. In HSE06 these atoms have left their sites in the clean stack, by up to 2.2 Å: in charge +6, S199 and O180; in charge +5 and +4, S199 and O186. The energies and levels of such a charge include that rearrangement. In HSE06's charge +6, +5 and +4 the stack has rebonded well beyond the defect, and an atom over 5 Å away has moved by over 1 Å. Its energy and levels include that rearrangement. In HSE06's charge +6, +5 and +4 the atoms that have moved or rebonded reach nearly or right across the cell, so that form may need its own periodic images. ", "HSE06": 1.2, "TASK": 1.02, "r²SCAN": 0.75}], "agreement": {"margin": 0.05, "TASK against HSE06": {"on_each_member's_sign": {"agree": 4, "disagree": 0}, "on_each_pair's_order": {"agree": 5, "disagree": 0, "too_close_to_tell": 1}, "mean_difference": -0.24, "mean_absolute_difference_as_percent_of_the_mean_size": 17.6, "mean_absolute_difference_in_changes_between_members_as_percent_of_their_mean_size": 58.6}, "r²SCAN against HSE06": {"on_each_member's_sign": {"agree": 4, "disagree": 0}, "on_each_pair's_order": {"agree": 5, "disagree": 0, "too_close_to_tell": 1}, "mean_difference": -0.465, "mean_absolute_difference_as_percent_of_the_mean_size": 34.2, "mean_absolute_difference_in_changes_between_members_as_percent_of_their_mean_size": 27.8}}}, {"quantity": "the level +2/0, in eV over the valence edge of monolayer WS₂", "methods_and_checks": ["Plane-wave PAW DFT, with waves that fade out about a cutoff of 510 eV and end at 561, the one k-point (¼, ¼, ¼) and 0.01 eV of Gaussian smearing. The meta-GGA r²SCAN and the screened hybrid HSE06 each relaxed all the atoms, at a fixed lattice. In this stack r²SCAN has rVV10 and HSE06 has D3(BJ), and the others have no dispersion. In the model that corrects for periodic images, the sheet has its bulk crystal's permittivities over one layer's spacing, and a further 0.6 Å of vacuum, with smoothed edges, parts it from the insulator on each side. That width was fitted to the far atoms' potentials in 58 charged states of such stacks with glasses, and in five with h-BN. Each cell is a periodic stack of 200 to 350 atoms or so, and a charge's images are corrected for in a model of layered dielectrics. Each charge has the lowest form that a search found near that site with the charge kept at the defect. Where a level lies outside the stack's gap, one of its charges is only metastable, and may lie several eV over a form that gives its carrier to the bands. A layer's band edges are calculated apart, in the same functional on a k-mesh, and lined up by the potential at its inner atoms. They are the bulk material's, and lack a thin layer's confinement, though a monolayer's are those of the lone sheet. A crystal's have r²SCAN's shift from spin–orbit coupling, which nothing else has, and a glass's lie in the tails of its bands. Against 10 measured levels of dangling bonds at Si and SiC under SiO₂, HSE06 was 0.58 eV off on average (28% of the gap). That failed our check, as it did no better between like cases than predicting no change. On Si its +1/0 levels were on average 0.31 eV too low (28%), and its 0/−1 levels 0.13 eV too high (12%). On SiC those of a C adatom over a second-layer C, which may not be the measured centre, were 2.01 eV too high (62%). Against 46 measured levels of main-group defects in bulk crystals, placed in the middle of such stacks' channels, HSE06 gave a value for 43, and was 0.13 eV off on average (7% of the gap). That missed our marks, but beat predicting no change between like cases. Against 24 measured levels of transition metals placed likewise, HSE06 was 0.18 eV off on average (13% of the gap). That passed our check. Against 9 measured levels in insulators, which are less surely assigned, HSE06 gave a value for 7, and was 0.54 eV off on average (8% of the insulator's calculated gap), mostly too low. That missed our marks, but beat predicting no change between like cases. Against 36 measured valence offsets at insulators, HSE06 was 0.73 eV off on average (36% of their size), mostly too low. That missed our marks, but beat predicting no change between like cases. HSE06's isotropic hyperfine couplings were a median of 22% from 9 measured ones. That missed our marks, but beat predicting no change between like cases."], "members": [{"member": "0.7 Å into the amorphous HfO₂ from interface 1, monolayer WS₂ under amorphous HfO₂ (at O160, which was bonded to two Hf)", "note": "In r²SCAN charge +6 lies 0.21 eV lower, by its relaxation alone, once the defect has moved to a site nearby, which isn't counted here. In HSE06 these atoms have left their sites in the clean stack, by up to 2.3 Å: in charge +6, S199 and O95. The energies and levels of such a charge include that rearrangement. A cell of twice the area moves HSE06's energy of charge +6 by +0.55 eV, so the values aren't converged to better than that. In HSE06's charge +2 the atoms that have moved or rebonded reach nearly or right across the cell, so that form may need its own periodic images. ", "HSE06": 0.75, "TASK": 0.78, "r²SCAN": 0.49}, {"member": "1.3 Å into the amorphous HfO₂ from interface 1, monolayer WS₂ under amorphous HfO₂ (at O124, which was bonded to three Hf)", "note": "In HSE06 these atoms have left their sites in the clean stack, by up to 1.5 Å: in charge +6, +5 and +1, S199. The energies and levels of such a charge include that rearrangement. In charge +6 the atoms ended in different forms in HSE06 and r²SCAN, so part of their difference is one of structure. In HSE06's charge +2 the whole sheet has slid along the film, as only so small a cell allows. That is in its energy. A cell of twice the area moves HSE06's energy of charge +5 by -0.22 eV and +4 by -0.43 eV, so the values aren't converged to better than that. In a cell of twice the area, charge +4 relaxed to other bonds, which is part of its change there.", "HSE06": 0.66, "TASK": 0.36, "r²SCAN": 0.36}, {"member": "3.0 Å into the amorphous HfO₂ from interface 1, monolayer WS₂ under amorphous HfO₂ (at O166, which was bonded to three Hf)", "note": "In HSE06 these atoms have left their sites in the clean stack, by up to 1.9 Å: in charge +6, +4, +3 and +2, S199 and Hf75; in charge +1, Hf75. The energies and levels of such a charge include that rearrangement. In HSE06's charge +3 and +2 the whole sheet has slid along the film, as only so small a cell allows. That is in its energy. In HSE06's charge +3 and +2 the atoms that have moved or rebonded reach nearly or right across the cell, so that form may need its own periodic images. ", "HSE06": 0.83, "r²SCAN": 0.47}, {"member": "6.0 Å into the amorphous HfO₂ from interface 1, monolayer WS₂ under amorphous HfO₂ (at O159, which was bonded to three Hf)", "note": "In HSE06 these atoms have left their sites in the clean stack, by up to 2.2 Å: in charge +6, S199 and O180; in charge +5 and +4, S199 and O186. The energies and levels of such a charge include that rearrangement. In HSE06's charge +6, +5 and +4 the stack has rebonded well beyond the defect, and an atom over 5 Å away has moved by over 1 Å. Its energy and levels include that rearrangement. In HSE06's charge +6, +5 and +4 the atoms that have moved or rebonded reach nearly or right across the cell, so that form may need its own periodic images. ", "HSE06": 0.6, "TASK": 0.36}]}, {"quantity": "the level +1/0, in eV over the valence edge of monolayer WS₂", "methods_and_checks": ["Plane-wave PAW DFT, with waves that fade out about a cutoff of 510 eV and end at 561, the one k-point (¼, ¼, ¼) and 0.01 eV of Gaussian smearing. The meta-GGA r²SCAN and the screened hybrid HSE06 each relaxed all the atoms, at a fixed lattice. In this stack r²SCAN has rVV10 and HSE06 has D3(BJ), and the others have no dispersion. In the model that corrects for periodic images, the sheet has its bulk crystal's permittivities over one layer's spacing, and a further 0.6 Å of vacuum, with smoothed edges, parts it from the insulator on each side. That width was fitted to the far atoms' potentials in 58 charged states of such stacks with glasses, and in five with h-BN. Each cell is a periodic stack of 200 to 350 atoms or so, and a charge's images are corrected for in a model of layered dielectrics. Each charge has the lowest form that a search found near that site with the charge kept at the defect. Where a level lies outside the stack's gap, one of its charges is only metastable, and may lie several eV over a form that gives its carrier to the bands. A layer's band edges are calculated apart, in the same functional on a k-mesh, and lined up by the potential at its inner atoms. They are the bulk material's, and lack a thin layer's confinement, though a monolayer's are those of the lone sheet. A crystal's have r²SCAN's shift from spin–orbit coupling, which nothing else has, and a glass's lie in the tails of its bands. Against 10 measured levels of dangling bonds at Si and SiC under SiO₂, HSE06 was 0.58 eV off on average (28% of the gap). That failed our check, as it did no better between like cases than predicting no change. On Si its +1/0 levels were on average 0.31 eV too low (28%), and its 0/−1 levels 0.13 eV too high (12%). On SiC those of a C adatom over a second-layer C, which may not be the measured centre, were 2.01 eV too high (62%). Against 46 measured levels of main-group defects in bulk crystals, placed in the middle of such stacks' channels, HSE06 gave a value for 43, and was 0.13 eV off on average (7% of the gap). That missed our marks, but beat predicting no change between like cases. Against 24 measured levels of transition metals placed likewise, HSE06 was 0.18 eV off on average (13% of the gap). That passed our check. Against 9 measured levels in insulators, which are less surely assigned, HSE06 gave a value for 7, and was 0.54 eV off on average (8% of the insulator's calculated gap), mostly too low. That missed our marks, but beat predicting no change between like cases. Against 36 measured valence offsets at insulators, HSE06 was 0.73 eV off on average (36% of their size), mostly too low. That missed our marks, but beat predicting no change between like cases. HSE06's isotropic hyperfine couplings were a median of 22% from 9 measured ones. That missed our marks, but beat predicting no change between like cases."], "members": [{"member": "0.7 Å into the amorphous HfO₂ from interface 1, monolayer WS₂ under amorphous HfO₂ (at O160, which was bonded to two Hf)", "note": "In HSE06 these two charges are never the lowest together. In r²SCAN charge +6 lies 0.21 eV lower, by its relaxation alone, once the defect has moved to a site nearby, which isn't counted here. In HSE06 these atoms have left their sites in the clean stack, by up to 2.3 Å: in charge +6, S199 and O95. The energies and levels of such a charge include that rearrangement. A cell of twice the area moves HSE06's energy of charge +6 by +0.55 eV, so the values aren't converged to better than that. In HSE06's charge +2 the atoms that have moved or rebonded reach nearly or right across the cell, so that form may need its own periodic images. ", "HSE06": 0.33, "TASK": 0.38, "r²SCAN": 0.2}, {"member": "1.3 Å into the amorphous HfO₂ from interface 1, monolayer WS₂ under amorphous HfO₂ (at O124, which was bonded to three Hf)", "note": "In HSE06 these two charges are never the lowest together. In HSE06 these atoms have left their sites in the clean stack, by up to 1.5 Å: in charge +6, +5 and +1, S199. The energies and levels of such a charge include that rearrangement. In charge +6 the atoms ended in different forms in HSE06 and r²SCAN, so part of their difference is one of structure. In HSE06's charge +2 the whole sheet has slid along the film, as only so small a cell allows. That is in its energy. A cell of twice the area moves HSE06's energy of charge +5 by -0.22 eV and +4 by -0.43 eV, so the values aren't converged to better than that. In a cell of twice the area, charge +4 relaxed to other bonds, which is part of its change there.", "HSE06": 0.23, "TASK": 0.11, "r²SCAN": 0.02}, {"member": "3.0 Å into the amorphous HfO₂ from interface 1, monolayer WS₂ under amorphous HfO₂ (at O166, which was bonded to three Hf)", "note": "In HSE06 these two charges are never the lowest together. In HSE06 these atoms have left their sites in the clean stack, by up to 1.9 Å: in charge +6, +4, +3 and +2, S199 and Hf75; in charge +1, Hf75. The energies and levels of such a charge include that rearrangement. In HSE06's charge +3 and +2 the whole sheet has slid along the film, as only so small a cell allows. That is in its energy. In HSE06's charge +3 and +2 the atoms that have moved or rebonded reach nearly or right across the cell, so that form may need its own periodic images. ", "HSE06": -0.3, "TASK": -0.62, "r²SCAN": -0.42}, {"member": "6.0 Å into the amorphous HfO₂ from interface 1, monolayer WS₂ under amorphous HfO₂ (at O159, which was bonded to three Hf)", "note": "In HSE06 these two charges are never the lowest together. In HSE06 these atoms have left their sites in the clean stack, by up to 2.2 Å: in charge +6, S199 and O180; in charge +5 and +4, S199 and O186. The energies and levels of such a charge include that rearrangement. In HSE06's charge +6, +5 and +4 the stack has rebonded well beyond the defect, and an atom over 5 Å away has moved by over 1 Å. Its energy and levels include that rearrangement. In HSE06's charge +6, +5 and +4 the atoms that have moved or rebonded reach nearly or right across the cell, so that form may need its own periodic images. ", "HSE06": -0.01, "TASK": -0.31, "r²SCAN": -0.19}], "agreement": {"margin": 0.05, "TASK against HSE06": {"on_each_member's_sign": {"agree": 3, "disagree": 0, "too_close_to_tell": 1}, "on_each_pair's_order": {"agree": 6, "disagree": 0}, "mean_difference": -0.173, "mean_absolute_difference_as_percent_of_the_mean_size": 90.8, "mean_absolute_difference_in_changes_between_members_as_percent_of_their_mean_size": 60.6}, "r²SCAN against HSE06": {"on_each_member's_sign": {"agree": 2, "disagree": 0, "too_close_to_tell": 2}, "on_each_pair's_order": {"agree": 6, "disagree": 0}, "mean_difference": -0.16, "mean_absolute_difference_as_percent_of_the_mean_size": 73.6, "mean_absolute_difference_in_changes_between_members_as_percent_of_their_mean_size": 15.0}}}, {"quantity": "the formation energy of charge +6, in eV, with atoms exchanged with their elements and the Fermi level at the valence edge of monolayer WS₂"}, {"quantity": "the formation energy of charge +2, in eV, with atoms exchanged with their elements and the Fermi level at the valence edge of monolayer WS₂"}, {"quantity": "the formation energy of charge +1, in eV, with atoms exchanged with their elements and the Fermi level at the valence edge of monolayer WS₂"}, {"quantity": "the formation energy of charge 0, in eV, with atoms exchanged with their elements"}, {"quantity": "the level +6/+5, in eV over the valence edge of monolayer WS₂", "methods_and_checks": ["Plane-wave PAW DFT, with waves that fade out about a cutoff of 510 eV and end at 561, the one k-point (¼, ¼, ¼) and 0.01 eV of Gaussian smearing. The meta-GGA r²SCAN and the screened hybrid HSE06 each relaxed all the atoms, at a fixed lattice. In this stack r²SCAN has rVV10 and HSE06 has D3(BJ), and the others have no dispersion. In the model that corrects for periodic images, the sheet has its bulk crystal's permittivities over one layer's spacing, and a further 0.6 Å of vacuum, with smoothed edges, parts it from the insulator on each side. That width was fitted to the far atoms' potentials in 58 charged states of such stacks with glasses, and in five with h-BN. Each cell is a periodic stack of 200 to 350 atoms or so, and a charge's images are corrected for in a model of layered dielectrics. Each charge has the lowest form that a search found near that site with the charge kept at the defect. Where a level lies outside the stack's gap, one of its charges is only metastable, and may lie several eV over a form that gives its carrier to the bands. A layer's band edges are calculated apart, in the same functional on a k-mesh, and lined up by the potential at its inner atoms. They are the bulk material's, and lack a thin layer's confinement, though a monolayer's are those of the lone sheet. A crystal's have r²SCAN's shift from spin–orbit coupling, which nothing else has, and a glass's lie in the tails of its bands. Against 10 measured levels of dangling bonds at Si and SiC under SiO₂, HSE06 was 0.58 eV off on average (28% of the gap). That failed our check, as it did no better between like cases than predicting no change. On Si its +1/0 levels were on average 0.31 eV too low (28%), and its 0/−1 levels 0.13 eV too high (12%). On SiC those of a C adatom over a second-layer C, which may not be the measured centre, were 2.01 eV too high (62%). Against 46 measured levels of main-group defects in bulk crystals, placed in the middle of such stacks' channels, HSE06 gave a value for 43, and was 0.13 eV off on average (7% of the gap). That missed our marks, but beat predicting no change between like cases. Against 24 measured levels of transition metals placed likewise, HSE06 was 0.18 eV off on average (13% of the gap). That passed our check. Against 9 measured levels in insulators, which are less surely assigned, HSE06 gave a value for 7, and was 0.54 eV off on average (8% of the insulator's calculated gap), mostly too low. That missed our marks, but beat predicting no change between like cases. Against 36 measured valence offsets at insulators, HSE06 was 0.73 eV off on average (36% of their size), mostly too low. That missed our marks, but beat predicting no change between like cases. HSE06's isotropic hyperfine couplings were a median of 22% from 9 measured ones. That missed our marks, but beat predicting no change between like cases."], "members": [{"member": "1.3 Å into the amorphous HfO₂ from interface 1, monolayer WS₂ under amorphous HfO₂ (at O124, which was bonded to three Hf)", "note": "In HSE06 these two charges are never the lowest together. In HSE06 these atoms have left their sites in the clean stack, by up to 1.5 Å: in charge +6, +5 and +1, S199. The energies and levels of such a charge include that rearrangement. In charge +6 the atoms ended in different forms in HSE06 and r²SCAN, so part of their difference is one of structure. In HSE06's charge +2 the whole sheet has slid along the film, as only so small a cell allows. That is in its energy. A cell of twice the area moves HSE06's energy of charge +5 by -0.22 eV and +4 by -0.43 eV, so the values aren't converged to better than that. In a cell of twice the area, charge +4 relaxed to other bonds, which is part of its change there."}, {"member": "6.0 Å into the amorphous HfO₂ from interface 1, monolayer WS₂ under amorphous HfO₂ (at O159, which was bonded to three Hf)", "note": "In HSE06 these two charges are never the lowest together. In HSE06 these atoms have left their sites in the clean stack, by up to 2.2 Å: in charge +6, S199 and O180; in charge +5 and +4, S199 and O186. The energies and levels of such a charge include that rearrangement. In HSE06's charge +6, +5 and +4 the stack has rebonded well beyond the defect, and an atom over 5 Å away has moved by over 1 Å. Its energy and levels include that rearrangement. In HSE06's charge +6, +5 and +4 the atoms that have moved or rebonded reach nearly or right across the cell, so that form may need its own periodic images. ", "HSE06": 0.69, "TASK": 0.09, "r²SCAN": 0.09}]}, {"quantity": "the level +5/+4, in eV over the valence edge of monolayer WS₂", "methods_and_checks": ["Plane-wave PAW DFT, with waves that fade out about a cutoff of 510 eV and end at 561, the one k-point (¼, ¼, ¼) and 0.01 eV of Gaussian smearing. The meta-GGA r²SCAN and the screened hybrid HSE06 each relaxed all the atoms, at a fixed lattice. In this stack r²SCAN has rVV10 and HSE06 has D3(BJ), and the others have no dispersion. In the model that corrects for periodic images, the sheet has its bulk crystal's permittivities over one layer's spacing, and a further 0.6 Å of vacuum, with smoothed edges, parts it from the insulator on each side. That width was fitted to the far atoms' potentials in 58 charged states of such stacks with glasses, and in five with h-BN. Each cell is a periodic stack of 200 to 350 atoms or so, and a charge's images are corrected for in a model of layered dielectrics. Each charge has the lowest form that a search found near that site with the charge kept at the defect. Where a level lies outside the stack's gap, one of its charges is only metastable, and may lie several eV over a form that gives its carrier to the bands. A layer's band edges are calculated apart, in the same functional on a k-mesh, and lined up by the potential at its inner atoms. They are the bulk material's, and lack a thin layer's confinement, though a monolayer's are those of the lone sheet. A crystal's have r²SCAN's shift from spin–orbit coupling, which nothing else has, and a glass's lie in the tails of its bands. Against 10 measured levels of dangling bonds at Si and SiC under SiO₂, HSE06 was 0.58 eV off on average (28% of the gap). That failed our check, as it did no better between like cases than predicting no change. On Si its +1/0 levels were on average 0.31 eV too low (28%), and its 0/−1 levels 0.13 eV too high (12%). On SiC those of a C adatom over a second-layer C, which may not be the measured centre, were 2.01 eV too high (62%). Against 46 measured levels of main-group defects in bulk crystals, placed in the middle of such stacks' channels, HSE06 gave a value for 43, and was 0.13 eV off on average (7% of the gap). That missed our marks, but beat predicting no change between like cases. Against 24 measured levels of transition metals placed likewise, HSE06 was 0.18 eV off on average (13% of the gap). That passed our check. Against 9 measured levels in insulators, which are less surely assigned, HSE06 gave a value for 7, and was 0.54 eV off on average (8% of the insulator's calculated gap), mostly too low. That missed our marks, but beat predicting no change between like cases. Against 36 measured valence offsets at insulators, HSE06 was 0.73 eV off on average (36% of their size), mostly too low. That missed our marks, but beat predicting no change between like cases. HSE06's isotropic hyperfine couplings were a median of 22% from 9 measured ones. That missed our marks, but beat predicting no change between like cases."], "members": [{"member": "1.3 Å into the amorphous HfO₂ from interface 1, monolayer WS₂ under amorphous HfO₂ (at O124, which was bonded to three Hf)", "note": "In HSE06 these two charges are never the lowest together. In HSE06 these atoms have left their sites in the clean stack, by up to 1.5 Å: in charge +6, +5 and +1, S199. The energies and levels of such a charge include that rearrangement. In charge +6 the atoms ended in different forms in HSE06 and r²SCAN, so part of their difference is one of structure. In HSE06's charge +2 the whole sheet has slid along the film, as only so small a cell allows. That is in its energy. A cell of twice the area moves HSE06's energy of charge +5 by -0.22 eV and +4 by -0.43 eV, so the values aren't converged to better than that. In a cell of twice the area, charge +4 relaxed to other bonds, which is part of its change there.", "HSE06": 0.03, "TASK": -0.05, "r²SCAN": -0.2}, {"member": "6.0 Å into the amorphous HfO₂ from interface 1, monolayer WS₂ under amorphous HfO₂ (at O159, which was bonded to three Hf)", "note": "In HSE06 these two charges are never the lowest together. In HSE06 these atoms have left their sites in the clean stack, by up to 2.2 Å: in charge +6, S199 and O180; in charge +5 and +4, S199 and O186. The energies and levels of such a charge include that rearrangement. In HSE06's charge +6, +5 and +4 the stack has rebonded well beyond the defect, and an atom over 5 Å away has moved by over 1 Å. Its energy and levels include that rearrangement. In HSE06's charge +6, +5 and +4 the atoms that have moved or rebonded reach nearly or right across the cell, so that form may need its own periodic images. ", "HSE06": -0.06, "TASK": -0.03, "r²SCAN": -0.21}], "agreement": {"margin": 0.05, "TASK against HSE06": {"on_each_member's_sign": {"agree": 0, "disagree": 0, "too_close_to_tell": 2}, "on_each_pair's_order": {"agree": 0, "disagree": 0, "too_close_to_tell": 1}, "mean_difference": -0.025, "mean_absolute_difference_as_percent_of_the_mean_size": null, "mean_absolute_difference_in_changes_between_members_as_percent_of_their_mean_size": 122.2}, "r²SCAN against HSE06": {"on_each_member's_sign": {"agree": 1, "disagree": 0, "too_close_to_tell": 1}, "on_each_pair's_order": {"agree": 0, "disagree": 0, "too_close_to_tell": 1}, "mean_difference": -0.19, "mean_absolute_difference_as_percent_of_the_mean_size": null, "mean_absolute_difference_in_changes_between_members_as_percent_of_their_mean_size": 88.9}}}, {"quantity": "the level +4/+2, in eV over the valence edge of monolayer WS₂", "methods_and_checks": ["Plane-wave PAW DFT, with waves that fade out about a cutoff of 510 eV and end at 561, the one k-point (¼, ¼, ¼) and 0.01 eV of Gaussian smearing. The meta-GGA r²SCAN and the screened hybrid HSE06 each relaxed all the atoms, at a fixed lattice. In this stack r²SCAN has rVV10 and HSE06 has D3(BJ), and the others have no dispersion. In the model that corrects for periodic images, the sheet has its bulk crystal's permittivities over one layer's spacing, and a further 0.6 Å of vacuum, with smoothed edges, parts it from the insulator on each side. That width was fitted to the far atoms' potentials in 58 charged states of such stacks with glasses, and in five with h-BN. Each cell is a periodic stack of 200 to 350 atoms or so, and a charge's images are corrected for in a model of layered dielectrics. Each charge has the lowest form that a search found near that site with the charge kept at the defect. Where a level lies outside the stack's gap, one of its charges is only metastable, and may lie several eV over a form that gives its carrier to the bands. A layer's band edges are calculated apart, in the same functional on a k-mesh, and lined up by the potential at its inner atoms. They are the bulk material's, and lack a thin layer's confinement, though a monolayer's are those of the lone sheet. A crystal's have r²SCAN's shift from spin–orbit coupling, which nothing else has, and a glass's lie in the tails of its bands. Against 10 measured levels of dangling bonds at Si and SiC under SiO₂, HSE06 was 0.58 eV off on average (28% of the gap). That failed our check, as it did no better between like cases than predicting no change. On Si its +1/0 levels were on average 0.31 eV too low (28%), and its 0/−1 levels 0.13 eV too high (12%). On SiC those of a C adatom over a second-layer C, which may not be the measured centre, were 2.01 eV too high (62%). Against 46 measured levels of main-group defects in bulk crystals, placed in the middle of such stacks' channels, HSE06 gave a value for 43, and was 0.13 eV off on average (7% of the gap). That missed our marks, but beat predicting no change between like cases. Against 24 measured levels of transition metals placed likewise, HSE06 was 0.18 eV off on average (13% of the gap). That passed our check. Against 9 measured levels in insulators, which are less surely assigned, HSE06 gave a value for 7, and was 0.54 eV off on average (8% of the insulator's calculated gap), mostly too low. That missed our marks, but beat predicting no change between like cases. Against 36 measured valence offsets at insulators, HSE06 was 0.73 eV off on average (36% of their size), mostly too low. That missed our marks, but beat predicting no change between like cases. HSE06's isotropic hyperfine couplings were a median of 22% from 9 measured ones. That missed our marks, but beat predicting no change between like cases."], "members": [{"member": "1.3 Å into the amorphous HfO₂ from interface 1, monolayer WS₂ under amorphous HfO₂ (at O124, which was bonded to three Hf)", "note": "In HSE06 these two charges are never the lowest together. In HSE06 these atoms have left their sites in the clean stack, by up to 1.5 Å: in charge +6, +5 and +1, S199. The energies and levels of such a charge include that rearrangement. In charge +6 the atoms ended in different forms in HSE06 and r²SCAN, so part of their difference is one of structure. In HSE06's charge +2 the whole sheet has slid along the film, as only so small a cell allows. That is in its energy. A cell of twice the area moves HSE06's energy of charge +5 by -0.22 eV and +4 by -0.43 eV, so the values aren't converged to better than that. In a cell of twice the area, charge +4 relaxed to other bonds, which is part of its change there.", "HSE06": -0.15, "TASK": -0.37, "r²SCAN": -0.45}, {"member": "3.0 Å into the amorphous HfO₂ from interface 1, monolayer WS₂ under amorphous HfO₂ (at O166, which was bonded to three Hf)", "note": "In HSE06 these atoms have left their sites in the clean stack, by up to 1.9 Å: in charge +6, +4, +3 and +2, S199 and Hf75; in charge +1, Hf75. The energies and levels of such a charge include that rearrangement. In HSE06's charge +3 and +2 the whole sheet has slid along the film, as only so small a cell allows. That is in its energy. In HSE06's charge +3 and +2 the atoms that have moved or rebonded reach nearly or right across the cell, so that form may need its own periodic images. ", "HSE06": 0.77, "TASK": 0.63, "r²SCAN": 0.44}, {"member": "6.0 Å into the amorphous HfO₂ from interface 1, monolayer WS₂ under amorphous HfO₂ (at O159, which was bonded to three Hf)", "note": "In HSE06 these atoms have left their sites in the clean stack, by up to 2.2 Å: in charge +6, S199 and O180; in charge +5 and +4, S199 and O186. The energies and levels of such a charge include that rearrangement. In HSE06's charge +6, +5 and +4 the stack has rebonded well beyond the defect, and an atom over 5 Å away has moved by over 1 Å. Its energy and levels include that rearrangement. In HSE06's charge +6, +5 and +4 the atoms that have moved or rebonded reach nearly or right across the cell, so that form may need its own periodic images. ", "HSE06": 0.57, "r²SCAN": 0.17}]}, {"quantity": "the formation energy of charge +5, in eV, with atoms exchanged with their elements and the Fermi level at the valence edge of monolayer WS₂"}, {"quantity": "the formation energy of charge +4, in eV, with atoms exchanged with their elements and the Fermi level at the valence edge of monolayer WS₂"}, {"quantity": "the level +6/+4, in eV over the valence edge of monolayer WS₂", "methods_and_checks": ["Plane-wave PAW DFT, with waves that fade out about a cutoff of 510 eV and end at 561, the one k-point (¼, ¼, ¼) and 0.01 eV of Gaussian smearing. The meta-GGA r²SCAN and the screened hybrid HSE06 each relaxed all the atoms, at a fixed lattice. In this stack r²SCAN has rVV10 and HSE06 has D3(BJ), and the others have no dispersion. In the model that corrects for periodic images, the sheet has its bulk crystal's permittivities over one layer's spacing, and a further 0.6 Å of vacuum, with smoothed edges, parts it from the insulator on each side. That width was fitted to the far atoms' potentials in 58 charged states of such stacks with glasses, and in five with h-BN. Each cell is a periodic stack of 200 to 350 atoms or so, and a charge's images are corrected for in a model of layered dielectrics. Each charge has the lowest form that a search found near that site with the charge kept at the defect. Where a level lies outside the stack's gap, one of its charges is only metastable, and may lie several eV over a form that gives its carrier to the bands. A layer's band edges are calculated apart, in the same functional on a k-mesh, and lined up by the potential at its inner atoms. They are the bulk material's, and lack a thin layer's confinement, though a monolayer's are those of the lone sheet. A crystal's have r²SCAN's shift from spin–orbit coupling, which nothing else has, and a glass's lie in the tails of its bands. Against 10 measured levels of dangling bonds at Si and SiC under SiO₂, HSE06 was 0.58 eV off on average (28% of the gap). That failed our check, as it did no better between like cases than predicting no change. On Si its +1/0 levels were on average 0.31 eV too low (28%), and its 0/−1 levels 0.13 eV too high (12%). On SiC those of a C adatom over a second-layer C, which may not be the measured centre, were 2.01 eV too high (62%). Against 46 measured levels of main-group defects in bulk crystals, placed in the middle of such stacks' channels, HSE06 gave a value for 43, and was 0.13 eV off on average (7% of the gap). That missed our marks, but beat predicting no change between like cases. Against 24 measured levels of transition metals placed likewise, HSE06 was 0.18 eV off on average (13% of the gap). That passed our check. Against 9 measured levels in insulators, which are less surely assigned, HSE06 gave a value for 7, and was 0.54 eV off on average (8% of the insulator's calculated gap), mostly too low. That missed our marks, but beat predicting no change between like cases. Against 36 measured valence offsets at insulators, HSE06 was 0.73 eV off on average (36% of their size), mostly too low. That missed our marks, but beat predicting no change between like cases. HSE06's isotropic hyperfine couplings were a median of 22% from 9 measured ones. That missed our marks, but beat predicting no change between like cases."], "members": [{"member": "3.0 Å into the amorphous HfO₂ from interface 1, monolayer WS₂ under amorphous HfO₂ (at O166, which was bonded to three Hf)", "note": "In HSE06 these atoms have left their sites in the clean stack, by up to 1.9 Å: in charge +6, +4, +3 and +2, S199 and Hf75; in charge +1, Hf75. The energies and levels of such a charge include that rearrangement. In HSE06's charge +3 and +2 the whole sheet has slid along the film, as only so small a cell allows. That is in its energy. In HSE06's charge +3 and +2 the atoms that have moved or rebonded reach nearly or right across the cell, so that form may need its own periodic images. ", "HSE06": -0.34, "TASK": -0.37, "r²SCAN": -0.7}, {"member": "6.0 Å into the amorphous HfO₂ from interface 1, monolayer WS₂ under amorphous HfO₂ (at O159, which was bonded to three Hf)", "note": "In HSE06 these atoms have left their sites in the clean stack, by up to 2.2 Å: in charge +6, S199 and O180; in charge +5 and +4, S199 and O186. The energies and levels of such a charge include that rearrangement. In HSE06's charge +6, +5 and +4 the stack has rebonded well beyond the defect, and an atom over 5 Å away has moved by over 1 Å. Its energy and levels include that rearrangement. In HSE06's charge +6, +5 and +4 the atoms that have moved or rebonded reach nearly or right across the cell, so that form may need its own periodic images. ", "HSE06": 0.32, "TASK": 0.03, "r²SCAN": -0.06}], "agreement": {"margin": 0.05, "TASK against HSE06": {"on_each_member's_sign": {"agree": 1, "disagree": 0, "too_close_to_tell": 1}, "on_each_pair's_order": {"agree": 1, "disagree": 0}, "mean_difference": -0.16, "mean_absolute_difference_as_percent_of_the_mean_size": 48.5, "mean_absolute_difference_in_changes_between_members_as_percent_of_their_mean_size": 39.4}, "r²SCAN against HSE06": {"on_each_member's_sign": {"agree": 1, "disagree": 1}, "on_each_pair's_order": {"agree": 1, "disagree": 0}, "mean_difference": -0.37, "mean_absolute_difference_as_percent_of_the_mean_size": 112.1, "mean_absolute_difference_in_changes_between_members_as_percent_of_their_mean_size": 3.0}}}]}